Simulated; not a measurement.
{"formula": "BaTa2O3(PO4)2", "space_group": "R-3m", "property": "Seebeck coefficient against doping and temperature", "of": {"carriers": "holes"}, "method": {"name": "Boltzmann equation at a constant relaxation time, on HSE06's bands with spin–orbit coupling, as our own script fitted them to its levels and r²SCAN's", "program": "The DFT code and BoltzTraP2 26.3.1", "known_error": "In our only tests with gaps over 1 eV in r²SCAN, on three oxides and TiCoSb, whose gaps reach 2.2 eV, it fell short of all 14 measured coefficients, typically by a third. Our checks add no k-points between the lines that a note describes, so a value can occasionally be off by several times what they show, above all where many bands cross near an edge, as in a supercell."}, "notes": ["Each mass is that of one parabolic band with as many holes and the same conductivity or Seebeck coefficient.", "The values without an axis are for grains of all orientations side by side.", "While one sign of carrier conducts, the coefficient depends on how the relaxation time changes with energy, and not on its length. The second set of values has scattering in proportion to the density of states, which in doped crystals missed measurements by more, nearly always falling short, and sometimes had the wrong sign.", "Doping only moves the Fermi level in the static crystal's bands, which is crude at 10²¹ per cm³. Phonon drag and polarons are left out, and whether the crystal can be so doped or so heated isn't calculated.", "The remaining notes are on the crystal's structure and ground state.", "In a wide-gap oxide of Ti, V, Nb, Ta, Mo or W, the gap in r²SCAN is typically 0 to 15% below the measured edge of absorption, by our tests."], "caution": "Some of these results are doubtful; see the notes after them.", "structure": {"cell": {"a": 5.29, "c": 29.153}, "sites": [["Ba", "3a", 0, 0, 0], ["Ta", "6c", 0, 0, 0.1292], ["P", "6c", 0, 0, 0.3997], ["O", "6c", 0, 0, 0.3481], ["O", "9d", 0.5, 0, 0.5], ["O", "18h", 0.1588, 0.8412, 0.5819]], "relaxed_in": "r²SCAN", "starting_structure": "a calculated one, made by putting other elements into a structure from the Materials Project or the Crystallography Open Database and relaxing it with the learned potential PET-OMat"}, "values": {"net_doping_per_cm3": [1e+18, 1e+19, 1e+20, 1e+21], "seebeck_coefficient_microvolt_per_K": {"300 K": [749, 551, 353, 156], "600 K": [799, 600, 402, 202], "900 K": [826, 628, 429, 230]}, "seebeck_coefficient_with_scattering_by_density_of_states_microvolt_per_K": {"300 K": [702, 504, 312, 138], "600 K": [783, 585, 387, 193], "900 K": [818, 619, 421, 223]}, "seebeck_coefficient_by_axis_microvolt_per_K": {"a": {"300 K": [754, 555, 357, 159], "600 K": [803, 605, 406, 207], "900 K": [829, 631, 432, 233]}, "c": {"300 K": [739, 541, 343, 145], "600 K": [785, 587, 388, 188], "900 K": [817, 618, 420, 221]}}, "conductivity_over_relaxation_time_1e18_per_ohm_m_s": {"300 K": [0.014, 0.14, 1.4, 14], "600 K": [0.012, 0.12, 1.2, 11], "900 K": [0.0099, 0.099, 0.98, 9.4]}, "conductivity_over_relaxation_time_by_axis_1e18_per_ohm_m_s": {"a": {"300 K": [0.015, 0.15, 1.5, 15], "600 K": [0.013, 0.13, 1.3, 13], "900 K": [0.011, 0.11, 1.1, 11]}, "c": {"300 K": [0.012, 0.12, 1.2, 11], "600 K": [0.0092, 0.092, 0.91, 8.4], "900 K": [0.0073, 0.073, 0.72, 6.8]}}, "fermi_level_below_the_valence_band_top_eV": {"300 K": [-0.15, -0.09, -0.03, 0.04], "600 K": [-0.37, -0.25, -0.13, 0.0], "900 K": [-0.6, -0.42, -0.24, -0.05]}, "conductivity_mass_in_electron_masses": {"300 K": [2.0, 2.0, 2.0, 2.1], "600 K": [2.4, 2.4, 2.4, 2.5], "900 K": [2.9, 2.9, 2.9, 3.0]}, "seebeck_mass_in_electron_masses": {"300 K": [7.3, 7.3, 7.2, 6.4], "600 K": [5.3, 5.3, 5.3, 4.9], "900 K": [4.4, 4.4, 4.4, 4.1]}, "highest_power_factor_over_relaxation_time_1e10_W_per_m_K2_s": {"300 K": 33, "600 K": 46, "900 K": 50}, "doping_at_that_power_factor_per_cm3": {"300 K": 8e+20, "600 K": 1e+21, "900 K": 1e+21}, "seebeck_coefficient_at_that_power_factor_microvolt_per_K": {"300 K": 178, "600 K": 202, "900 K": 230}, "gap_of_these_bands_eV": 4.27}, "ground_state": {"method": "r²SCAN", "program": "dft", "energy_above_hull_meV_per_atom": 0, "magnetic_order": "none"}, "notes_on_the_results": {"notes": ["The bands are r²SCAN's, corrected by a fit to HSE06's own levels at 35 k-points. Near the edges the fit misses a point that is left out of it by about 4 meV, on average.", "The bands have a gap of 4.27 eV, against a gap of 3.20 eV in r²SCAN with spin–orbit coupling.", "Within 0.3 eV of their top, the valence bands have maxima at Γ (one valley), at Γ (one valley, 0.02 eV lower) and at Γ (one valley, 0.08 eV lower).", "The sums count the calculated bands' states within 1.2 eV of the band edges, with BoltzTraP2's limit on the Fermi function's argument (fd._FD_XMAX) set to 60. For the second set, our script finds the mean squared velocity at each energy in bins of 0.005 meV, on up to eight randomly shifted k-meshes.", "BoltzTraP2 interpolated the bands from 262 k-points that symmetry leaves distinct, and misses further points near the edges by about 1 meV. The crystal's lattice planes lie up to 9.7 Å apart, so each k-point near a band edge was put on a line of 16 across the zone, at right angles to those planes. As a check, the sums were repeated with lines of half as many, and with a Fourier series that is smoother from one line to the next, each time with other random shifts. That changes the given tables of Seebeck coefficients and conductivities by 2% or less, with a coefficient's size taken as at least 86 μV/K and at most 500.", "The highest power factor is sought among the dopings of 10¹⁷ to 10²¹ per cm³ that give the coefficient the carriers' own sign, and leave the Fermi level within 0.5 eV of the gap. At 600 and 900 K it is still rising at one of those limits."]}, "run_times": {"this_property": ["r²SCAN+SOC single point with band energies, 4 runs (16 atoms, 49 k-points): from 12 s (bands at 5 k-points) to 33 s (bands at 109 k-points) on 16 vCPUs (Intel Xeon), summing to 75 s.", "Gaussian-process model of a hybrid's correction to the bands, 3 runs: 1 s each on 4 vCPUs, summing to 3 s.", "HSE06+SOC single point with band energies, 2 runs (16 atoms, 25 k-points, light settings): 2.7 min (bands at 12 k-points) and 3.8 min (bands at 18 k-points) on 16 vCPUs (Intel Xeon).", "r²SCAN+SOC single point with band energies, 2 runs (16 atoms, 49 k-points, bands at 79 k-points): 19 to 20 s each on 16 vCPUs (Intel Xeon).", "BoltzTraP2, band interpolation and Boltzmann transport, 3 runs (16 atoms, 12 bands): from 18 s (134 irreducible k-points) to 24 s (262 irreducible k-points) on 4 vCPUs (AMD EPYC), summing to 64 s.", "BoltzTraP2, band interpolation and search for valleys (16 atoms, 12 bands, 110 irreducible k-points): 3 s on 4 vCPUs (AMD EPYC).", "Together these used 2.3 vCPU-hours."]}}